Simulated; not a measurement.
{"material": "amorphous Ti₈₅Ge₁₀Si₅ oxide", "family": "optical oxide films and glasses", "design": {"base": "Ti", "second": "Si", "second_percent": 5, "third": "Ge", "third_percent": 10, "fourth": null, "fourth_percent": 0}, "nominal_atomic_percent": {"Ge": 3.33, "O": 66.67, "Si": 1.67, "Ti": 28.33}, "method": "One cell of this glass, which learned potentials quenched from the melt and DFT then relaxed. One cell's values scatter about the glass's. Springs kept the hot anions from pairing. So fast a quench leaves more disorder than a real glass has, and the composition may really crystallise or unmix. VASP then calculated the cells in r²SCAN+rVV10 at one k-point, without spin. A cell counts as relaxed if no force is over 0.15 eV/Å. A learned potential proposes how the ions follow a strain or a field, and directions in which it slides are pinned. That can leave one cell's modulus a fifth too high. The moduli are Voigt's averages, an upper bound. Neighbours are counted within 1.32 times the cation's usual distance to its three nearest anions, and their means are over the cations. The mean bond length averages each kind of bond's median. The formation energy is from the elements' crystals and molecules, whose runs had their own cutoff and k-meshes, with no correction. The electrons' responses are plain r²SCAN's. The spectrum is of independent electrons on a finer mesh, with the empty bands raised by HSE06's shift. Tauc's line is fitted where α is 30,000 to 200,000 per cm, and no gap is given where it ends well below the cells' lowest transitions. The index is at 633 nm, from ε∞ in a finite field, with that spectrum's dispersion.", "check_against_measurements": {"summary": "Against measurements on dense films and bulk glasses of oxides and oxynitrides, this method's mean error, and its root-mean-square error in a change, were: density 1% low and 5% (45 cases); Young's modulus 18% low and 21% (29 cases); index 1% high and 3% (34 cases); dielectric constant κ 3% low and 37% (76 cases); Tauc gap 13% low and 23% (31 cases, and 1 with no value). Over amorphous materials of all sorts, they were 1% high and 2% for 50 bond lengths, and 1% high and 13% for 53 coordination numbers. No formation energy or thermal conductivity was compared.", "properties": {"density": {"bar": "met", "least_change_taken_as_resolved": "12%"}, "Young's modulus": {"bar": "missed, with an error in a change of 21% (23% among films), against a bar of 11% and 64% for predicting no change", "least_change_taken_as_resolved": "26%"}, "refractive index": {"bar": "missed, with an error in a change of 4.1% among films, against a bar of 3.5% and 19% for predicting no change", "least_change_taken_as_resolved": "7%"}, "dielectric constant κ": {"bar": "missed, with an error in a change of 37% (45% among films), against a bar of 15% and 90% for predicting no change", "least_change_taken_as_resolved": "57%"}, "Tauc gap": {"bar": "missed, with an error in a change of 23%, against a bar of 9% and 39% for predicting no change", "least_change_taken_as_resolved": "26%"}, "mean bond length": {"bar": "missed, with an error in a change of 2.7% among films, against a bar of 2% and 22% for predicting no change", "least_change_taken_as_resolved": "4%"}, "mean coordination number": {"bar": "missed, with an error in a change of 13% (15% among films), against a bar of 10% and 69% for predicting no change", "least_change_taken_as_resolved": "17%"}}}, "atoms_in_the_cell": {"Ge": 3, "O": 66, "Si": 2, "Ti": 28}, "density_g_per_cm3": 3.885, "youngs_modulus_gpa": 124.637, "mean_coordination": 5.515, "mean_bond_length_angstrom": 1.918, "formation_energy_ev_per_atom": -3.134, "static_dielectric_constant": 28.713, "refractive_index": 2.311, "tauc_gap_ev": 4.155, "bulk_modulus_gpa": 96.39, "shear_modulus_gpa": 48.516, "electronic_dielectric_constant": 5.036, "hse06_gap_between_levels_at_gamma_ev": 4.229, "failures": [], "structure_from_the_learned_potential": {"cubic_cell_side_angstrom": 10.458, "positions_angstrom": {"Ge": [[5.053, 10.251, 1.537], [9.379, 4.995, 10.416], [5.304, 1.987, 7.888]], "O": [[9.402, 6.81, 4.384], [8.794, 9.917, 8.828], [5.682, 9.836, 10.378], [0.551, 0.753, 9.999], [7.537, 0.34, 5.64], [2.411, 2.664, 0.321], [0.927, 10.002, 1.997], [2.101, 6.632, 0.707], [6.198, 2.381, 4.338], [10.173, 4.393, 4.059], [10.091, 6.133, 9.291], [1.142, 7.425, 2.947], [6.385, 3.218, 7.226], [8.656, 7.396, 7.586], [3.776, 4.744, 0.364], [0.59, 1.877, 2.19], [3.807, 2.301, 6.95], [4.163, 7.167, 9.635], [10.241, 10.353, 6.361], [4.669, 4.462, 5.341], [1.421, 4.289, 9.327], [8.353, 3.211, 5.698], [2.586, 5.799, 4.923], [9.289, 9.485, 3.475], [8.801, 1.476, 3.676], [1.507, 1.655, 7.868], [8.114, 5.75, 0.925], [5.65, 0.316, 7.571], [3.188, 9.267, 7.612], [7.004, 1.534, 9.124], [0.428, 2.115, 5.13], [5.905, 1.618, 1.202], [4.099, 6.134, 2.792], [6.144, 10.382, 2.94], [6.655, 5.799, 8.637], [9.592, 4.443, 7.379], [7.589, 8.09, 10.016], [0.597, 8.818, 8.496], [8.607, 3.576, 9.677], [0.062, 4.507, 1.129], [3.634, 0.878, 1.42], [4.566, 9.368, 5.339], [0.314, 6.103, 6.168], [4.091, 4.576, 8.228], [2.005, 8.355, 5.439], [4.291, 2.167, 9.341], [8.387, 0.908, 1.171], [6.427, 8.661, 7.708], [4.817, 3.654, 2.442], [7.399, 7.846, 2.289], [6.765, 5.0, 3.678], [4.921, 6.703, 6.757], [5.997, 3.815, 0.06], [2.613, 2.996, 4.409], [2.495, 0.384, 5.519], [9.22, 1.702, 7.574], [2.102, 4.322, 2.535], [9.971, 8.06, 0.547], [2.234, 6.59, 7.859], [4.261, 8.663, 1.849], [7.481, 5.495, 5.992], [1.952, 4.039, 6.969], [5.837, 6.387, 0.869], [7.604, 3.254, 1.996], [7.077, 8.113, 5.317], [2.287, 9.147, 0.001]], "Si": [[7.304, 7.187, 0.845], [3.089, 9.422, 5.974]], "Ti": [[9.691, 0.456, 2.375], [0.014, 0.2, 8.19], [1.065, 8.237, 1.301], [6.398, 4.653, 1.991], [1.871, 4.721, 0.716], [8.254, 8.079, 3.884], [7.013, 1.561, 2.992], [3.584, 4.658, 3.718], [9.311, 5.113, 5.496], [1.155, 7.003, 4.667], [3.971, 7.038, 1.223], [9.187, 1.19, 5.654], [6.97, 6.873, 7.163], [8.289, 3.198, 7.695], [6.474, 3.95, 5.239], [0.838, 5.308, 7.816], [9.429, 8.078, 9.095], [3.645, 5.578, 6.64], [6.835, 9.923, 9.033], [0.879, 3.121, 3.556], [1.731, 0.824, 0.831], [6.219, 9.61, 6.048], [2.176, 2.057, 5.972], [7.433, 2.34, 0.252], [2.643, 8.174, 8.909], [4.335, 2.792, 0.775], [2.603, 2.976, 8.583], [5.09, 5.449, 9.485]]}}, "structure_relaxed_by_dft": {"cubic_cell_side_angstrom": 10.45, "positions_angstrom": {"Ge": [[5.067, 10.25, 1.543], [9.36, 4.991, 10.409], [5.316, 1.982, 7.905]], "O": [[9.387, 6.811, 4.389], [8.782, 9.906, 8.802], [5.675, 9.832, 10.368], [0.546, 0.74, 9.997], [7.547, 0.343, 5.605], [2.397, 2.659, 0.325], [0.935, 9.984, 2.005], [2.099, 6.625, 0.702], [6.188, 2.386, 4.358], [10.166, 4.4, 4.049], [10.08, 6.121, 9.274], [1.132, 7.403, 2.942], [6.385, 3.229, 7.224], [8.667, 7.388, 7.565], [3.768, 4.728, 0.359], [0.613, 1.853, 2.195], [3.81, 2.308, 6.965], [4.149, 7.144, 9.632], [10.238, 10.356, 6.357], [4.654, 4.466, 5.34], [1.441, 4.299, 9.311], [8.347, 3.207, 5.685], [2.583, 5.805, 4.92], [9.278, 9.477, 3.478], [8.817, 1.497, 3.652], [1.514, 1.654, 7.871], [8.104, 5.748, 0.934], [5.647, 0.306, 7.55], [3.188, 9.27, 7.607], [6.968, 1.537, 9.114], [0.434, 2.132, 5.136], [5.909, 1.605, 1.218], [4.101, 6.114, 2.77], [6.166, 10.376, 2.956], [6.679, 5.781, 8.659], [9.593, 4.434, 7.36], [7.586, 8.082, 10.0], [0.601, 8.818, 8.489], [8.583, 3.576, 9.662], [0.059, 4.479, 1.118], [3.638, 0.888, 1.433], [4.565, 9.351, 5.323], [0.317, 6.101, 6.16], [4.076, 4.566, 8.224], [2.004, 8.355, 5.436], [4.284, 2.158, 9.352], [8.399, 0.909, 1.143], [6.434, 8.655, 7.688], [4.806, 3.638, 2.443], [7.388, 7.853, 2.283], [6.753, 5.004, 3.676], [4.928, 6.685, 6.787], [5.983, 3.808, 0.072], [2.612, 3.001, 4.394], [2.502, 0.405, 5.512], [9.211, 1.702, 7.583], [2.088, 4.324, 2.535], [9.965, 8.057, 0.537], [2.227, 6.589, 7.843], [4.266, 8.665, 1.86], [7.472, 5.483, 6.008], [1.95, 4.032, 6.948], [5.828, 6.385, 0.866], [7.597, 3.251, 1.987], [7.064, 8.095, 5.317], [2.295, 9.145, 0.009]], "Si": [[7.294, 7.187, 0.84], [3.089, 9.432, 5.965]], "Ti": [[9.693, 0.439, 2.364], [0.02, 0.217, 8.178], [1.066, 8.222, 1.301], [6.379, 4.649, 1.984], [1.868, 4.705, 0.716], [8.233, 8.077, 3.887], [7.01, 1.568, 3.02], [3.568, 4.657, 3.727], [9.297, 5.114, 5.484], [1.142, 7.006, 4.671], [3.967, 7.047, 1.222], [9.188, 1.211, 5.639], [6.966, 6.863, 7.189], [8.277, 3.194, 7.691], [6.46, 3.964, 5.241], [0.824, 5.299, 7.805], [9.426, 8.077, 9.077], [3.628, 5.58, 6.642], [6.832, 9.92, 9.019], [0.871, 3.118, 3.541], [1.742, 0.803, 0.826], [6.221, 9.607, 6.03], [2.19, 2.084, 5.967], [7.439, 2.324, 0.265], [2.628, 8.172, 8.895], [4.327, 2.779, 0.792], [2.61, 2.965, 8.589], [5.081, 5.437, 9.472]]}}, "run_times": ["melt and quench on the learned potential PET-MAD-S 1.6 (with VASP's single points, to correct its pressure), 6 runs (99 to 102 atoms): 9,361 to 9,831 s each on 4 vCPUs (AMD EPYC).", "r²SCAN+rVV10 relaxation in VASP, 6 runs (99 to 102 atoms): 711 to 10,071 s each on 16 vCPUs (AMD EPYC, Intel Xeon).", "r²SCAN response to a field in VASP, 4 runs (99 atoms): 983 to 4,799 s each on 16 vCPUs (AMD EPYC, Intel Xeon).", "r²SCAN+rVV10 force constants in VASP, 4 runs (99 atoms): 1,344 to 2,490 s each on 16 vCPUs (AMD EPYC, Intel Xeon).", "r²SCAN+rVV10 elastic constants in VASP, 6 runs (99 to 102 atoms): 1,773 to 4,278 s each on 16 vCPUs (AMD EPYC, Intel Xeon).", "HSE06 levels in VASP, 4 runs (99 atoms): 169 to 359 s each on 16 vCPUs (AMD EPYC, Intel Xeon).", "r²SCAN optical spectrum in VASP, 4 runs (99 atoms): 633 to 1,227 s each on 16 vCPUs (AMD EPYC, Intel Xeon)."]}